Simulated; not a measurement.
{"defect": "interstitial H", "place": "3.5 Å into the amorphous SiO₂ from interface 2, amorphous La₂O₃ over amorphous SiO₂", "stack": "amorphous La₂O₃ on amorphous SiO₂", "series": ["interstitial H in a stack of amorphous La₂O₃ on amorphous SiO₂, by its depth at interface 2, amorphous La₂O₃ over amorphous SiO₂"], "model": "The clean cell has 195 atoms and is 11.0 × 11.0 Å in the plane. It repeats 13 Å of amorphous La₂O₃ and 13 Å of amorphous SiO₂, with no vacuum. The periodic stack has 13 Å of amorphous La₂O₃ and 13 Å of amorphous SiO₂, with two abrupt interfaces and no hydrogen. Both glasses were melted and quenched together, with walls to keep their cations from mixing, on the learned potential NEP89, and then annealed on the learned potential PET-MAD, while a restraint kept the layers from polarising along the normal. This one was chosen from 8 that r²SCAN relaxed, by their energies, gaps, built-in fields and odd coordinations. r²SCAN aged it by keeping whichever of 280 local disturbances lowered it, and relaxed its atoms and its period at a fixed area. It is one model of many possible local structures.", "method": "Plane-wave PAW DFT in our DFT code, with waves that fade out about a cutoff of 510 eV and end at 561, the one k-point (¼, ¼, ¼) and 0.01 eV of Gaussian smearing. The meta-GGA r²SCAN and the screened hybrid HSE06 each relaxed all the atoms, at a fixed lattice. The learned potential PET-MAD, which knows no charge, relaxed 64 starts near this site and proposed 20 forms. Rough neutral single points, and then the relaxed states' orbitals, suggested which charges could be stable with the Fermi level between about -1.6 and 5.3 eV on HSE06's scale below. No charge past ±4 was tried, nor past ±2 in a cell that differs from the clean one only by an O atom or an added H. r²SCAN relaxed the likeliest forms, and some that were built by rule, with the charge +1, 0 or −1. In each charge that it held, it also relaxed any new form among the lowest two that another learned potential found from those forms and 32 or more distortions. That search had two rounds, whose starts and forms are counted together, repeats included. The second had more and other distortions, and handed up to twice as many forms to r²SCAN. HSE06 relaxed the lowest of them and further starts, with the charge +1, 0 or −1. Each charge's lowest state was then solved again, in every functional, with a free spin and a search for lower electronic states. A charge counts only if it stays at the defect. Its periodic images are removed by this study's own solution of Komsa and Pasquarello's model, with a Gaussian charge and a fitted dipole between layers of calculated permittivity, lined up at the far atoms. As a check, HSE06 relaxed each state again in a cell of twice the area, without that search. A layer's band edges are calculated apart, in the same functional on a k-mesh, and lined up by the potential at its inner atoms. They are the bulk material's, and lack a thin layer's confinement, though a monolayer's are those of the lone sheet. A crystal's have r²SCAN's shift from spin–orbit coupling, which nothing else has, and a glass's lie in the tails of its bands. No energy has vibrations or temperature.", "known_errors": "Against 10 measured levels of dangling bonds at Si and SiC under SiO₂, HSE06 was 0.58 eV off on average (28% of the gap). That failed our check, as it did no better between like cases than predicting no change. On Si its +1/0 levels were on average 0.31 eV too low (28%), and its 0/−1 levels 0.13 eV too high (12%). On SiC those of a C adatom over a second-layer C, which may not be the measured centre, were 2.01 eV too high (62%). Against 46 measured levels of main-group defects in bulk crystals, placed in the middle of such stacks' channels, HSE06 gave a value for 43, and was 0.13 eV off on average (7% of the gap). That missed our marks, but beat predicting no change between like cases. Against 24 measured levels of transition metals placed likewise, HSE06 was 0.18 eV off on average (13% of the gap). That passed our check. Against 9 measured levels in insulators, which are less surely assigned, HSE06 gave a value for 7, and was 0.54 eV off on average (8% of the insulator's calculated gap), mostly too low. That missed our marks, but beat predicting no change between like cases. Against 36 measured valence offsets at insulators, HSE06 was 0.73 eV off on average (36% of their size), mostly too low. That missed our marks, but beat predicting no change between like cases. HSE06's isotropic hyperfine couplings were a median of 22% from 9 measured ones. That missed our marks, but beat predicting no change between like cases. A 4×4 k-mesh moved r²SCAN's formation energies of seven defects by up to 0.03 eV (about 1%) in a stack on Si that is 12 Å wide, and a Si vacancy's by 0.18 eV (about 5%) in one of 11 Å. The search for forms had one round unless the method says two, and it can miss a lower one, above all in a glass. After one round, a harder search put some charge over 0.1 eV lower in r²SCAN in 18 of 70 random defects, by 0.55 eV on average (19% of those formation energies) and up to 1.3. After two, a third round did so in 8 of 50 others, by 0.47 eV on average (23% of those formation energies) and up to 1.0. A state with fewer than two unpaired electrons had our DFT code's light search for lower electronic states, and its standard one lowered none of 180 such states. In 139 defects, VASP's r²SCAN levels on the same structures differed by 0.02 eV on average (0.8% of the first layer's HSE06 gap).", "notes": ["In charge +1 and 0 the atoms ended in different forms in HSE06 and r²SCAN, so part of their difference is one of structure.", "In a cell of twice the area, charge −1 relaxed to other bonds, which is part of its change there.", "In HSE06's charge +1 the atoms that have moved or rebonded reach nearly or right across the cell, so that form may need its own periodic images. A cell of twice the area gave no check of it.", "The defect may have further levels in its own layer's wider gap, since a charge whose orbital lies in the bands of amorphous La₂O₃ can't be kept on it here.", "In charge +1 it lies 1.4 Å into the amorphous SiO₂ from interface 2, amorphous La₂O₃ over amorphous SiO₂.", "In charge −1 it lies 2.2 Å into the amorphous SiO₂ from interface 2, amorphous La₂O₃ over amorphous SiO₂.", "At a level outside the gap of amorphous La₂O₃, one of the two charges would in time give its carrier to those bands. It stays at the defect here, since this thin cell's gap is wider or its own atoms hold it."], "conventions": "Edges, levels and orbitals count from each functional's own valence edge of amorphous La₂O₃, where that layer comes nearest to the defect. A formation energy has the Fermi level there, and exchanges atoms with H₂ molecules. Atoms keep their numbers in the clean stack. The near atoms' places count from the defect's centre, with z across the layers. Each is at its periodic image nearest that, so a bond may cross the cell's edge. An IAO charge is an atom's charge in our DFT code's intrinsic atomic orbitals. A distortion includes any shift of whole layers against each other, which so small a cell can exaggerate.", "band_edges_eV": {"HSE06": {"amorphous La₂O₃": {"valence": 0.0, "conduction": 4.72}, "amorphous SiO₂": {"valence": -2.2, "conduction": 5.27}}, "HISS": {"amorphous La₂O₃": {"valence": 0.0, "conduction": 5.35}, "amorphous SiO₂": {"valence": -2.49, "conduction": 6.05}}, "TASK": {"amorphous La₂O₃": {"valence": 0.0, "conduction": 4.85}, "amorphous SiO₂": {"valence": -2.26, "conduction": 6.24}}, "r²SCAN": {"amorphous La₂O₃": {"valence": 0.0, "conduction": 3.73}, "amorphous SiO₂": {"valence": -2.04, "conduction": 4.32}}}, "lowest held charges as the Fermi level rises through the gap of amorphous La₂O₃": {"HSE06": ["+1", "−1"], "HISS": ["+1", "−1"], "TASK": ["+1", "−1"], "r²SCAN": ["+1", "−1"]}, "charge_transition_levels": [{"charges": "+1/0", "eV": {"HSE06": 5.28, "HISS": 5.75, "TASK": 4.67, "r²SCAN": 4.46}, "against amorphous La₂O₃": {"over the conduction edge": ["HSE06", "HISS", "r²SCAN"], "in the gap": ["TASK"]}, "in_HSE06": {"both_charges_can_be_the_lowest": false, "mass_weighted_distortion_angstrom_root_u": 17.2, "note": "The two charges differ in their bonds, so the distortion and any relaxation energy include that rebonding, which may have a barrier.", "from the edges of amorphous La₂O₃, eV": {"over_valence": 5.28, "under_conduction": -0.56}, "from the edges of amorphous SiO₂, eV": {"over_valence": 7.48, "under_conduction": -0.01}}}, {"charges": "+1/−1", "eV": {"HSE06": 3.14, "HISS": 3.65, "TASK": 2.65, "r²SCAN": 2.4}, "against amorphous La₂O₃": {"in the gap": ["HSE06", "HISS", "TASK", "r²SCAN"]}, "in_HSE06": {"both_charges_can_be_the_lowest": true, "mass_weighted_distortion_angstrom_root_u": 17.7, "note": "The two charges differ in their bonds, so the distortion and any relaxation energy include that rebonding, which may have a barrier.", "from the edges of amorphous La₂O₃, eV": {"over_valence": 3.14, "under_conduction": 1.58}, "from the edges of amorphous SiO₂, eV": {"over_valence": 5.34, "under_conduction": 2.13}}}, {"charges": "0/−1", "eV": {"HSE06": 1.0, "HISS": 1.55, "TASK": 0.63, "r²SCAN": 0.33}, "against amorphous La₂O₃": {"in the gap": ["HSE06", "HISS", "TASK", "r²SCAN"]}, "in_HSE06": {"both_charges_can_be_the_lowest": false, "mass_weighted_distortion_angstrom_root_u": 19.8, "note": "The two charges differ in their bonds, so the distortion and any relaxation energy include that rebonding, which may have a barrier.", "from the edges of amorphous La₂O₃, eV": {"over_valence": 1.0, "under_conduction": 3.72}, "from the edges of amorphous SiO₂, eV": {"over_valence": 3.2, "under_conduction": 4.27}, "eV in a cell of twice the area": 0.89}}], "U = E(q+1) + E(q−1) − 2E(q), in eV, by q": {"0": {"HSE06": -4.28, "HISS": -4.2, "TASK": -4.04, "r²SCAN": -4.13}}, "charge_states": [{"charge": "+1", "formation_energy_eV": {"HSE06": -2.96, "HISS": -3.44, "r²SCAN": -2.16}, "in_HSE06": {"net_spin_moment_mu_B": 0, "atoms": [{"atom": "H196", "bonds_angstrom": {"O188": 0.961}, "iao_charge": 0.42}, {"atom": "La8", "bonds_angstrom": {"O153": 2.294, "O132": 2.307, "O66": 2.385, "O178": 2.444, "O81": 2.623, "O56": 2.914}, "iao_charge": 1.09, "iao_charge_in_the_clean_stack": 1.1}, {"atom": "O168", "bonds_angstrom": {"La12": 2.334, "La3": 2.522, "La19": 2.61, "La11": 2.639}, "bond_angles_degrees": [91.1, 94.5, 100.7, 107.8, 120.8, 135.1], "iao_charge": -0.77, "iao_charge_in_the_clean_stack": -0.77}, {"atom": "O195", "bonds_angstrom": {"La16": 2.248, "La22": 2.363, "La3": 2.404}, "bond_angles_degrees": [102.2, 114.3, 140.9], "iao_charge": -0.71, "iao_charge_in_the_clean_stack": -0.72}, {"atom": "La10", "bonds_angstrom": {"O56": 2.297, "O87": 2.298, "O75": 2.395, "O86": 2.436, "O178": 2.495, "O81": 2.716}, "iao_charge": 1.06, "iao_charge_in_the_clean_stack": 1.1}, {"atom": "La19", "bonds_angstrom": {"O74": 2.377, "O184": 2.408, "O48": 2.429, "O153": 2.452, "O168": 2.61, "O131": 2.647}, "iao_charge": 1.19, "iao_charge_in_the_clean_stack": 1.16}, {"atom": "O177", "bonds_angstrom": {"La7": 2.197, "La4": 2.346, "La28": 2.489}, "bond_angles_degrees": [92.7, 117.1, 136.1], "iao_charge": -0.69, "iao_charge_in_the_clean_stack": -0.7}, {"atom": "La30", "bonds_angstrom": {"O57": 2.316, "O86": 2.35, "O56": 2.395, "O189": 2.417, "O83": 2.685, "O174": 2.809, "O176": 2.82}, "iao_charge": 1.22, "iao_charge_in_the_clean_stack": 1.19}], "new_bonds_angstrom": {"La8–O81": 2.62, "La9–O49": 2.93, "La19–O168": 2.61, "La32–O86": 2.73, "La34–O62": 2.64, "O188–H196": 0.96}, "broken_bonds_angstrom": {"La8–O168": 3.49, "La8–O195": 3.64, "La10–O195": 3.81, "La19–O177": 3.2, "La30–O51": 3.21, "La32–O188": 3.41}, "largest_move_of_a_host_atom_angstrom": {"within 5 Å": 0.49, "beyond": 0.53}, "included_correction_for_periodic_images_eV": 0.07, "near_atoms_angstrom": {"O173": [1.8, 1.99, -0.83], "O155": [-2.63, 1.1, 0.38], "O174": [1.63, -1.14, 2.13], "H196": [1.34, 1.61, 2.1], "O127": [0.67, -1.78, -2.3], "O67": [-2.66, -1.52, 0.03], "O156": [1.98, -2.5, -0.03], "Si117": [-3.25, -0.1, -0.5], "O154": [-1.64, 1.06, 2.92], "Si91": [2.78, -1.9, 1.25], "Si100": [1.4, -2.97, -1.47], "Si114": [-2.54, 1.78, 1.83], "O188": [1.42, 1.37, 3.03], "O147": [-3.04, 0.16, -2.07], "O179": [-0.92, -0.1, -3.59], "Si109": [2.83, 1.55, -2.01], "O149": [2.3, 0.57, -3.16], "O182": [3.83, -0.73, 0.73], "O176": [0.41, -0.74, 4.37], "O83": [3.63, -2.76, 2.31], "O57": [1.16, -4.65, 2.14], "La30": [1.58, -3.27, 3.96], "O189": [-0.79, -3.55, 4.39], "O56": [1.54, -3.2, 6.36], "O86": [3.3, -4.74, 4.6], "La22": [-0.65, -3.81, 6.89], "O66": [1.28, 0.09, 8.26], "La16": [0.41, 3.58, 7.81], "O81": [4.01, -1.6, 7.61], "O132": [-0.4, -2.19, 8.56], "La10": [3.52, -4.19, 6.96], "O87": [3.08, 4.55, 7.01], "O75": [-5.34, -4.07, 5.9], "La8": [1.86, -2.09, 9.03], "O195": [0.21, -5.3, 8.51], "La11": [-2.21, -2.9, 9.92], "O178": [3.18, -4.11, 9.43], "La7": [-2.71, 1.46, -10.34], "O184": [-1.92, -0.82, 11.09], "O153": [1.94, -1.1, 11.1], "La28": [-1.89, 1.73, 11.43], "La3": [1.53, -5.31, 10.52], "O48": [1.45, -0.33, -11.86], "O168": [-0.16, -3.66, 11.4], "O131": [0.26, 1.29, 12.13], "O177": [-2.24, 0.71, -12.36], "La19": [-0.05, -1.31, 12.53], "O74": [-1.79, -2.5, -12.43], "La4": [-3.62, -0.98, 12.82], "La12": [-1.44, -5.04, 12.78]}}, "higher_forms_without_the_electronic_search": {"r²SCAN": [{"eV_higher": 1.72, "net_spin_moment_mu_B": 0, "new_bonds_angstrom": {"O40–H196": 0.98}}]}}, {"charge": "0", "formation_energy_eV": {"HSE06": 2.32, "HISS": 2.31, "r²SCAN": 2.3}, "in_HSE06": {"net_spin_moment_mu_B": 1, "atoms": [{"atom": "H196", "bonds_angstrom": {}, "iao_charge": 0.01}], "largest_move_of_a_host_atom_angstrom": {"within 5 Å": 0.04, "beyond": 0.02}, "hirshfeld_spins": {"H196": 0.84}, "hyperfine_couplings_MHz": [{"atom": "H196", "isotope": "H-1", "isotropic": 1461.2, "principal_values": [1460.9, 1461.2, 1461.5]}, {"atom": "O173", "isotope": "O-17", "isotropic": -10.3, "principal_values": [-12.9, -9.0, -8.9]}, {"atom": "O155", "isotope": "O-17", "isotropic": -6.5, "principal_values": [-10.2, -4.7, -4.6]}, {"atom": "O174", "isotope": "O-17", "isotropic": -6.1, "principal_values": [-8.8, -4.7, -4.7]}], "included_correction_for_periodic_images_eV": 0.0, "near_atoms_angstrom": {"H196": [0.0, 0.0, 0.0], "O155": [-2.58, 1.15, 0.31], "O173": [1.8, 2.06, -0.77], "O174": [1.67, -0.92, 2.18], "O127": [0.69, -1.73, -2.3], "O156": [1.95, -2.35, 0.01], "O67": [-2.68, -1.5, 0.0], "Si117": [-3.24, -0.06, -0.52], "O154": [-1.52, 1.02, 2.82], "Si91": [2.77, -1.72, 1.27], "Si114": [-2.41, 1.81, 1.78], "Si100": [1.42, -2.88, -1.42], "O147": [-3.05, 0.17, -2.1], "O179": [-0.92, -0.06, -3.6], "Si109": [2.81, 1.65, -1.97], "O149": [2.27, 0.65, -3.12], "O182": [3.82, -0.58, 0.7]}}, "change of HSE06's formation energy in a cell of twice the area, eV": 0.0}, {"charge": "−1", "formation_energy_eV": {"HSE06": 3.32, "HISS": 3.86, "r²SCAN": 2.63}, "in_HSE06": {"net_spin_moment_mu_B": 0, "atoms": [{"atom": "H196", "bonds_angstrom": {"Si91": 1.456}, "iao_charge": -0.15}, {"atom": "La8", "bonds_angstrom": {"O132": 2.301, "O153": 2.328, "O66": 2.348, "O178": 2.559, "O81": 2.64, "O56": 2.769, "O195": 3.135}, "iao_charge": 1.09, "iao_charge_in_the_clean_stack": 1.1}, {"atom": "O168", "bonds_angstrom": {"La12": 2.317, "La3": 2.537, "La11": 2.624, "La19": 2.637}, "bond_angles_degrees": [91.1, 95.4, 103.5, 107.1, 120.8, 132.9], "iao_charge": -0.77, "iao_charge_in_the_clean_stack": -0.77}, {"atom": "La19", "bonds_angstrom": {"O184": 2.371, "O74": 2.384, "O153": 2.422, "O48": 2.441, "O131": 2.621, "O168": 2.637}, "iao_charge": 1.17, "iao_charge_in_the_clean_stack": 1.16}, {"atom": "O177", "bonds_angstrom": {"La7": 2.174, "La4": 2.361, "La28": 2.526}, "bond_angles_degrees": [90.7, 118.7, 136.8], "iao_charge": -0.69, "iao_charge_in_the_clean_stack": -0.7}, {"atom": "La21", "bonds_angstrom": {"O83": 2.202, "O86": 2.283, "O75": 2.392, "O194": 2.525, "O170": 2.563}, "iao_charge": 1.11, "iao_charge_in_the_clean_stack": 1.21}, {"atom": "O159", "bonds_angstrom": {"Si98": 1.617, "Si112": 1.701, "La32": 2.902}, "bond_angles_degrees": [87.4, 127.8, 134.5], "iao_charge": -0.91, "iao_charge_in_the_clean_stack": -0.9}, {"atom": "La30", "bonds_angstrom": {"O57": 2.359, "O56": 2.382, "O86": 2.384, "O83": 2.45, "O189": 2.612, "O174": 2.739, "O51": 2.843}, "iao_charge": 1.19, "iao_charge_in_the_clean_stack": 1.19}], "new_bonds_angstrom": {"La6–O176": 2.95, "La8–O81": 2.64, "La19–O168": 2.64, "La32–O86": 2.66, "La34–O62": 2.63, "Si91–H196": 1.46}, "broken_bonds_angstrom": {"La8–O168": 3.51, "La19–O177": 3.25, "La21–O159": 3.19, "La30–O176": 3.22, "La33–O58": 3.45, "O83–Si91": 3.26}, "largest_move_of_a_host_atom_angstrom": {"within 5 Å": 1.36, "beyond": 0.58}, "included_correction_for_periodic_images_eV": -0.01, "near_atoms_angstrom": {"O156": [1.41, -1.88, -0.23], "O173": [1.7, 2.08, -0.82], "O155": [-2.63, 1.12, 0.32], "O174": [1.68, -1.04, 2.28], "O67": [-2.69, -1.51, -0.01], "Si91": [2.43, -1.68, 1.01], "O127": [0.5, -1.74, -2.59], "O154": [-1.49, 0.99, 2.8], "Si117": [-3.3, -0.09, -0.49], "Si100": [1.15, -2.77, -1.56], "Si114": [-2.44, 1.75, 1.8], "Si109": [2.74, 1.61, -1.98], "O147": [-3.14, 0.17, -2.08], "O182": [3.7, -0.69, 0.66], "O149": [2.21, 0.59, -3.11], "O179": [-1.1, -0.01, -3.75], "H196": [3.01, -2.98, 1.32], "O57": [1.42, -4.54, 2.25], "O51": [3.0, -0.45, 4.42], "O189": [-0.49, -3.4, 4.28], "La30": [2.1, -3.12, 4.01], "Si112": [1.68, 4.92, 2.4], "O83": [4.42, -2.6, 3.42], "O159": [3.36, 4.69, 2.27], "Si98": [4.23, 4.45, 0.93], "O170": [-3.02, -4.1, 4.24], "La32": [3.25, 3.41, 4.87], "O56": [1.81, -3.02, 6.37], "O194": [-4.92, 4.06, 3.88], "O86": [3.45, -4.94, 4.74], "La21": [5.48, -4.49, 3.8], "O66": [1.38, -0.01, 8.28], "O132": [-0.29, -2.2, 8.53], "O81": [4.21, -1.51, 7.81], "O75": [-5.16, -4.26, 6.16], "La8": [1.96, -2.17, 9.0], "O195": [0.85, -5.02, 8.3], "La11": [-2.11, -2.96, 9.83], "La7": [-2.74, 1.47, -10.41], "O178": [3.46, -4.17, 9.54], "O184": [-1.87, -0.86, 11.09], "O153": [1.96, -1.14, 11.09], "La28": [-1.84, 1.67, 11.35], "La3": [1.65, -5.31, 10.51], "O48": [1.44, -0.32, -11.87], "O168": [-0.12, -3.72, 11.37], "O131": [0.25, 1.24, 12.12], "La19": [-0.01, -1.34, 12.49], "O177": [-2.25, 0.71, -12.39], "O74": [-1.76, -2.52, -12.44], "La4": [-3.61, -1.0, 12.72], "La12": [-1.42, -5.06, 12.75]}}, "change of HSE06's formation energy in a cell of twice the area, eV": -0.11, "higher_forms_without_the_electronic_search": {"r²SCAN": [{"eV_higher": 0.78, "net_spin_moment_mu_B": 0, "new_bonds_angstrom": {"La9–O174": 2.83, "La30–H196": 2.27, "La32–O86": 3.07, "Si91–H196": 1.51}, "broken_bonds_angstrom": {"La30–O174": 3.56}}, {"eV_higher": 0.83, "net_spin_moment_mu_B": 0, "new_bonds_angstrom": {"La8–O81": 3.05, "Si118–H196": 1.54}}, {"eV_higher": 0.95, "net_spin_moment_mu_B": 0, "new_bonds_angstrom": {"La6–O191": 3.05, "La8–O81": 2.99, "La26–H196": 2.44, "Si92–H196": 1.56}, "broken_bonds_angstrom": {"La26–O40": 3.46}}, {"eV_higher": 1.06, "net_spin_moment_mu_B": 0, "new_bonds_angstrom": {"Si100–H196": 1.49}}, {"eV_higher": 1.52, "net_spin_moment_mu_B": 0, "new_bonds_angstrom": {"La6–O191": 2.84, "La29–O191": 3.1, "Si104–H196": 1.67, "Si122–H196": 1.54}}, {"eV_higher": 1.71, "net_spin_moment_mu_B": 0, "new_bonds_angstrom": {"La26–H196": 2.22, "La30–H196": 2.36}}, {"eV_higher": 1.8, "net_spin_moment_mu_B": 0, "new_bonds_angstrom": {"La2–O160": 3.03, "La6–O176": 2.89, "La8–O81": 2.49, "La13–O76": 2.76, "La13–O176": 2.72, "La14–O41": 2.66, "La17–O89": 2.62, "La26–O170": 3.1, "La30–O53": 3.11, "La30–H196": 2.32, "La32–O86": 2.89, "La35–O178": 2.81, "Si122–H196": 1.52}, "broken_bonds_angstrom": {"La6–O137": 3.34, "La8–O168": 3.18, "La8–O178": 3.21, "La13–O41": 4.43, "La14–O76": 3.52, "La17–O142": 3.18, "La19–O177": 3.15, "La20–O73": 3.41, "La21–O159": 3.35, "La24–O62": 3.26, "La30–O51": 3.46, "La30–O176": 3.55}}]}}], "agreement_of_the_functionals": {"formation_energies_of_one_sign": "3 of 3"}, "run_times": ["r²SCAN relaxation in our DFT code, 28 runs (195 to 196 atoms): 94 to 1,235 s each on 16 vCPUs (AMD EPYC, AMD EPYC 9755, Intel Xeon, Intel Xeon 6975P-C).", "search of the defect's forms with the learned potential PET-MAD, 2 runs (196 atoms): 250 to 285 s each on 16 vCPUs (AMD EPYC).", "r²SCAN single point with a search for lower states in our DFT code, 5 runs (195 to 196 atoms): 114 to 411 s each on 16 vCPUs (AMD EPYC, Intel Xeon).", "r²SCAN rough single points on the proposed forms in our DFT code, 4 runs (196 atoms): 105 to 152 s each on 16 vCPUs (AMD EPYC, Intel Xeon, Intel Xeon 6975P-C).", "relaxations with a learned potential, and not DFT, 6 runs (196 atoms): 8 to 15 s each on one shared H100.", "HSE06 relaxation in our DFT code, 5 runs (195 to 196 atoms): 431 to 2,264 s each on 16 vCPUs (AMD EPYC).", "HSE06 single point with a search for lower states in our DFT code (195 atoms): 28 s on one H200.", "HSE06 single point with a search for lower states in our DFT code, 3 runs (196 atoms): 528 to 995 s each on 32 vCPUs (AMD EPYC, AMD EPYC 9755).", "HISS single point with a search for lower states in our DFT code, 3 runs (196 atoms): 551 to 612 s each on 32 vCPUs (AMD EPYC, Intel Xeon).", "HISS single point with a search for lower states in our DFT code (195 atoms): 43 s on one H200.", "TASK single point with a search for lower states in our DFT code, 4 runs (195 to 196 atoms): 116 to 302 s each on 16 vCPUs (AMD EPYC).", "HSE06 relaxation in our DFT code, 4 runs (390 to 391 atoms): 36 to 55 s each on one H100."]}